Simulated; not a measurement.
{"formula": "HfZr5C4", "space_group": "C2/m", "property": "optical response and colour of a metal", "method": {"name": "r²SCAN", "program": "dft", "known_error": "In our tests on 21 metals, its reflectance near 633 nm missed the measured one by 4 percentage points in the median, but by 19 to 28 in copper, TiN and AuAl₂, and in an earlier test by 38 in VN."}, "notes": ["The spectrum is that of independent particles, without local fields or spin–orbit coupling. The free electrons' damping isn't calculated, but taken as 0.1 eV. The transitions between bands are smeared by 0.1 eV, and their lifetimes, which would smooth peaks and dips, are left out.", "A reflectance is a flat surface's at normal incidence, and the colour is that of its mirror reflection in daylight. They and ε are means over polarisations. The film is free-standing and has that mean ε, and the sunlight is AM1.5G. The sphere is far smaller than the wavelength, and a value for a range is a mean over photon energy.", "The lowest plasmon is taken as the first energy at which ε₁ rises through zero with an ε₂ under 2, or under 5 if that zero is sharp. The strongest peak of energy loss can lie far higher. Over 8 eV ε₁ often grazes zero, so the plasmon can be many eV wide, and another zero could have counted. Its energy hasn't been tested against measurement."], "values": {"unscreened_plasma_energy_of_free_electrons_eV": 2.45, "least_unscreened_plasma_energy_over_polarisations_eV": 1.74, "polarisation_of_plasmon_and_onset": "in the direction in which the crystal conducts best", "lowest_plasmon_eV": 19.28, "interband_onset_eV": null, "reflectance_percent": {"450 nm": 39, "550 nm": 39, "633 nm": 47, "650 nm": 49}, "permittivity_at_633_nm": {"ε1": -0.52, "ε2": 13}, "interband_ε2": {"0.5 eV": 46, "0.75 eV": 35, "1 eV": 28, "1.25 eV": 26, "1.5 eV": 22, "2 eV": 12, "3 eV": 12, "5 eV": 8.1}, "plasmonic_quality_−ε1/ε2_at_633_nm": 0.04, "colour_CIELAB": {"L*": 70, "a*": 5, "b*": 2, "C*": 6}, "sunlight_absorbed_by_an_opaque_piece_percent": 50, "daylight_through_a_10_nm_film_percent": 38, "width_of_hyperbolic_range_eV": 0.0, "absorption_of_a_small_sphere_in_water_um2_per_um3": {"400 to 700 nm": 16, "700 to 1350 nm": 6.0}, "mean_interband_ε2_from_800_to_2500_nm": 30}, "structure": {"cell": {"a": 14.408, "b": 3.331, "c": 6.666, "beta": 103.87}, "sites": [["Hf", "2a", 0, 0, 0], ["Zr", "2c", 0, 0, 0.5], ["Zr", "4i", 0.3349, 0, 0.15], ["Zr", "4i", 0.338, 0, 0.6814], ["C", "4i", 0.1676, 0, 0.0894], ["C", "4i", 0.4986, 0, 0.7496]], "relaxed_in": "r²SCAN", "starting_structure": "a calculated one from the Alexandria database"}, "ground_state": {"method": "r²SCAN", "program": "dft", "energy_above_hull_meV_per_atom": 63, "magnetic_order": "none"}, "notes_on_the_results": {"notes": ["The free electrons' plasma energy is 2.45 eV (3.2 along b, 2.2 at 3° from c and 1.7 nearly perpendicular to the bc plane). The plasmon is given for light polarised in the direction in which the crystal conducts best. That polarisation's ε₁ first rises through zero at 1.49 eV, but with an ε₂ of 17 that is too damped to count as a plasmon. The lowest zero that is sharp, or has little loss, is the plasmon at 19.28 eV.", "For light polarised in the direction in which the crystal conducts best, the ε₂ of the transitions between bands is already over 1 at 0.3 eV, the lowest energy that is looked at, so no onset is given. A clear window, in which it stays under 1 just above the plasmon, is looked for only where the plasmon lies under 5 eV.", "At 633 nm, by axis, ε is −2.7 + 15i at 29° from a, −0.59 + 11i along b and 1.7 + 13i at 16° from c. Depending on the polarisation, the reflectance runs from 44 to 53%, a contrast of 9 points.", "The absorption of a small sphere of it in water has no strong, clear peak between 0.5 and 5 eV, but rises to 45 μm² per μm³ by 5 eV. The sphere's plasmon needs ε₁ near −3.5 and a small ε₂.", "From 0.3 eV, the lowest energy that is looked at, to 1.73 eV, ε₁ is negative for one polarisation and positive for another, and that is the widest of several such stretches. But to count as hyperbolic it has to be larger in size than ε₂ in both, and no such range is 0.05 eV wide. Within that stretch it comes nearest at 0.30 eV, where ε is −104 + 131i along b and 36 + 80i perpendicular to the bc plane."]}, "run_times": {"this_property": ["r²SCAN single point with independent-particle optics (10 atoms, 450 k-points, 78 empty bands): 17 min on 16 vCPUs (AMD EPYC)."]}}